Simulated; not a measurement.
{"reaction": "AsCl2(NEt2) → AsCl2 + NEt2", "what": "Loss of NEt2 from dichloro(diethylamino)arsine as a radical, in the gas", "ligands": {"NEt2": "diethylamido"}, "about": "Each species is calculated as one uncharged molecule in vacuum, in its lowest form found, whatever its form in a real solid, liquid or vapour. Molecules are chosen to fill series, and some have never been made.", "series": ["Loss of NEt2 from MCl2(NEt2) as a radical, in the gas", "Loss of X from AsCl2X as a radical, in the gas", "Loss of NEt2 from As(NEt2)Z2 as a radical, in the gas"], "method": {"program": "The DFT code, in Gaussian basis sets, with all electrons and scalar relativity (X2C).", "structures": "Shapes, conformers and spins were searched with the learned potential OrbMol-v2. The lowest few of each spin were then relaxed in PBE0-D3(BJ), which also gave the harmonic vibrations. That used x2c-TZVPPall on C and H, and the energies' basis on other atoms.", "energies": "Single points on those structures, each with a search for lower electronic states, in x2c-TZVPPall (quadruple zeta from K on) with added diffuse functions, and with no counterpoise correction. Open shells are unrestricted, and so is a singlet where that lowers it. Each species has the spin that is lowest in ωB97M-V, which is the main method. ωB97M(2) is a double hybrid.", "CCSD(T)": "On restricted Hartree–Fock orbitals, in x2c-TZVPPall, plus MP2's change on going to x2c-QZVPPall with added diffuse functions. Hf to Hg instead have cc-pwCVTZ-PP and cc-pwCVQZ-PP, with core potentials. The valence is correlated, with any shells just under it, and the rest is frozen. It isn't extrapolated to a complete basis.", "thermal_terms": "An ideal gas at 1 bar, of rigid rotors with PBE0-D3(BJ)'s unscaled harmonic vibrations. The entropy of modes under about 100 cm⁻¹ is damped by Grimme's formula. Only one conformer counts, so entropies and free energies of floppy molecules are rough. All the methods share these terms, and the spin–orbit shift.", "charges_and_bond_orders": "Intrinsic charges and spin populations come from the DFT code's own form of intrinsic atomic orbitals, and bond orders are Wiberg–Mayer indices in similar orbitals.", "spin_orbit_coupling": "Only degenerate radicals' first-order lowering is counted, from their PBE0 orbitals, or for a free atom from the DFT code's built-in PBE atom."}, "check_against_measurements": "This reaction counts as unchecked, as the check had too few cases like it. On 36 measured main-group bond enthalpies (nearly all to H, halogens or alkyls, and none of them to Ga or In), ωB97M-V is off by a mean of 10 kJ/mol (3.1%), and passes the marks that were set beforehand.", "check_of_the_search": "Of 139 random reactions that were searched again, with 2.5 times the effort and other random starts, 0 of 263 species and 2 of 32 saddles came out over 4 kJ/mol lower. The largest fall in a barrier was 41 kJ/mol (13%). The reaction enthalpies moved by a mean of 0.1 kJ/mol (0.04%). That leaves out 1 whose repeat hadn't ended.", "products_less_reactants": {"enthalpy_at_298_K_kJ_per_mol": {"ωB97M-V": 243.6, "PBE0-D3(BJ)": 236.7, "r²SCAN-D4": 223.6, "ωB97M(2)": 257.8, "CCSD(T)": 252.8}, "agreement": "The 5 values agree on its sign. They span 34 kJ/mol, or 14% of ωB97M-V's.", "its_parts_kJ_per_mol": {"ωB97M-V electronic energy": 257.1, "spin–orbit shift": 0.0, "PBE0-D3(BJ) zero-point energy": -15.0, "heating to 298 K": 1.5}, "PBE0-D3(BJ)_entropy_at_298_K_J_per_mol_K": 189, "ωB97M-V_Gibbs_energy_at_1_bar_kJ_per_mol": {"298 K": 187, "500 K": 148, "700 K": 109}, "D3(BJ)_dispersion's_part_of_PBE0's_value_kJ_per_mol": 21.5}, "the_broken_bond_in_PBE0-D3(BJ)": {"ligand": "NEt2", "distances_Å": {"As–N": 1.796}, "bond_order": 1.02, "relaxed_force_constant_N_per_m": 341, "ligand's_intrinsic_charge_e": -0.18, "ligand's_Bader_charge_e": -0.4, "electronic_energy_to_part_the_unrelaxed_fragments_kJ_per_mol": 273, "their_relaxation_afterwards_kJ_per_mol": {"the rest": -5, "the ligand": -18}}, "ceilings_on_the_rate": {"method": "A rough ceiling, as no path was searched: the equilibrium constant, times the rate at which the two products would rejoin if every collision of hard spheres 5 Å across did so, and at most kT/h. A barrier to rejoining, a change of spin or the need to line up makes the real rate lower, perhaps by powers of ten. It's the forward rate alone, in the high-pressure limit, so a small molecule at a reactor's pressure can be far slower, and a surface far faster. The rates aren't checked against measurements, and an error of 10 kJ/mol changes one 8-fold at 300 °C. The methods share their entropies, whose error can be tenfold too, and isn't in the spread.", "200 °C": {"log10_of_the_rate_per_s": {"ωB97M-V": -7.1, "PBE0-D3(BJ)": -6.4, "r²SCAN-D4": -4.9, "ωB97M(2)": -8.7, "CCSD(T)": -8.1}, "spread_across_methods_in_powers_of_ten": 3.8, "in_ωB97M-V": {"set_by": "the products' parting", "ΔH_kJ_per_mol": 242, "log10_of_the_prefactor_of_exp(−ΔH/RT)_per_s": 19.6}}, "300 °C": {"log10_of_the_rate_per_s": {"ωB97M-V": -2.5, "PBE0-D3(BJ)": -1.8, "r²SCAN-D4": -0.6, "ωB97M(2)": -3.8, "CCSD(T)": -3.3}, "spread_across_methods_in_powers_of_ten": 3.1, "in_ωB97M-V": {"set_by": "the products' parting", "ΔH_kJ_per_mol": 241, "log10_of_the_prefactor_of_exp(−ΔH/RT)_per_s": 19.5}}, "400 °C": {"log10_of_the_rate_per_s": {"ωB97M-V": 0.8, "PBE0-D3(BJ)": 1.4, "r²SCAN-D4": 2.4, "ωB97M(2)": -0.3, "CCSD(T)": 0.1}, "spread_across_methods_in_powers_of_ten": 2.7, "in_ωB97M-V": {"set_by": "the products' parting", "ΔH_kJ_per_mol": 240, "log10_of_the_prefactor_of_exp(−ΔH/RT)_per_s": 19.4}}}, "species": [{"species": "AsCl2(NEt2)", "name": "dichloro(diethylamino)arsine", "formula": "C4H10AsCl2N", "spin": "singlet", "starts_relaxed": {"by the learned potential": 32, "by DFT, until clearly higher": 3}, "in_PBE0-D3(BJ)": {"bonds_to_the_centre": [{"ligand": "Cl", "count": 1, "distances_Å": {"As–Cl": 2.187}, "bond_order": 0.87, "relaxed_force_constant_N_per_m": 201, "ligand's_intrinsic_charge_e": -0.3}, {"ligand": "Cl", "count": 1, "distances_Å": {"As–Cl": 2.226}, "bond_order": 0.8, "relaxed_force_constant_N_per_m": 168, "ligand's_intrinsic_charge_e": -0.36}, {"ligand": "NEt2", "count": 1, "distances_Å": {"As–N": 1.796}, "bond_order": 1.02, "relaxed_force_constant_N_per_m": 341, "ligand's_intrinsic_charge_e": -0.18}], "angles_degrees": {"Cl–As–Cl": [96], "Cl–As–N": [99, 103]}, "centre's_charge_e": {"intrinsic": 0.85, "Bader": 1.43}, "dipole_moment_D": 3.53, "highest_filled_level_eV": -7.15, "orbital_gap_eV": 5.91, "zero_point_energy_kJ_per_mol": 373.5, "entropy_at_298_K_J_per_mol_K": 448, "strongest_harmonic_infrared_bands_[cm⁻¹,km/mol]": [[351, 105], [1043, 61], [1227, 50], [1411, 51], [3134, 80]], "atoms_Å": "As 0.000 0.000 0.000; Cl 1.172 -0.897 -1.614; Cl -0.925 1.606 -1.233; C -2.427 -3.173 -0.916; C -2.029 -1.716 -1.055; N -1.310 -1.224 0.107; C -2.017 -1.211 1.382; C -3.309 -0.411 1.395; H -1.550 -3.795 -0.729; H -3.138 -3.330 -0.103; H -2.902 -3.515 -1.837; H -1.374 -1.601 -1.919; H -2.913 -1.097 -1.250; H -2.211 -2.246 1.682; H -1.331 -0.810 2.137; H -4.052 -0.834 0.718; H -3.133 0.624 1.098; H -3.738 -0.413 2.399"}}, {"species": "AsCl2", "name": "arsenic dichloride", "formula": "AsCl2", "spin": "doublet", "⟨S²⟩_in_ωB97M-V": 0.753, "starts_relaxed": {"by the learned potential": 8, "by DFT, until clearly higher": 3}, "in_PBE0-D3(BJ)": {"bonds_to_the_centre": [{"ligand": "Cl", "count": 2, "distances_Å": {"As–Cl": 2.158}, "bond_order": 1.02, "relaxed_force_constant_N_per_m": 240, "ligand's_intrinsic_charge_e": -0.25}], "angles_degrees": {"Cl–As–Cl": [101]}, "centre's_charge_e": {"intrinsic": 0.51, "Bader": 0.94}, "centre's_intrinsic_spin_population": 0.87, "dipole_moment_D": 1.55, "highest_filled_level_eV": -6.62, "orbital_gap_eV": 3.27, "zero_point_energy_kJ_per_mol": 5.9, "entropy_at_298_K_J_per_mol_K": 300, "strongest_harmonic_infrared_bands_[cm⁻¹,km/mol]": [[161, 1], [402, 94], [425, 27]], "atoms_Å": "As 0.000 0.000 0.000; Cl -0.636 -0.340 2.035; Cl 1.791 -1.202 -0.069"}}, {"species": "NEt2", "name": "diethylaminyl radical", "formula": "C4H10N", "smiles": "CC[N]CC", "spin": "doublet", "⟨S²⟩_in_ωB97M-V": 0.754}], "run_times": ["search over shapes, conformers and spins, with the learned potential OrbMol-v2, 3 runs (3 to 18 atoms): 11 to 103 s each on 4 vCPUs (AMD EPYC).", "PBE0-D3(BJ) relaxations and vibrations, in the DFT code (18 atoms): 408 s on 8 vCPUs (AMD EPYC).", "single points in four functionals, with PBE0's charges and bond orders, in the DFT code (18 atoms): 139 s on 8 vCPUs (AMD EPYC).", "PBE0-D3(BJ) relaxations and vibrations, in the DFT code, 2 runs (3 to 15 atoms): 48 to 106 s each on 4 vCPUs (AMD EPYC).", "single points in four functionals, with PBE0's charges and bond orders, in the DFT code, 2 runs (3 to 15 atoms): 32 to 64 s each on 4 vCPUs (AMD EPYC).", "CCSD(T) in a triple-zeta basis, and MP2 in a quadruple-zeta one, in the DFT code, 2 runs (15 to 18 atoms): 129 to 507 s each on 16 vCPUs (AMD EPYC).", "CCSD(T) in a triple-zeta basis, and MP2 in a quadruple-zeta one, in the DFT code (3 atoms): 23 s on 4 vCPUs (AMD EPYC).", "PBE0-D3(BJ) single points of the two unrelaxed fragments, in the DFT code (3 atoms): 12 s on 4 vCPUs (AMD EPYC)."]}